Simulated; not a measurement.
{"formula": "C30H48O", "space_group": "P1", "property": "effective masses", "method": {"name": "r²SCAN+rVV10 without spin–orbit coupling or phonons, as the bare bands' conductivity masses, averaged over each edge's carriers at 300 K", "program": "The DFT code and BoltzTraP2 26.3.1"}, "notes": ["A carrier's mass is the harmonic mean over directions.", "The distance to the next band is the least at one k-point, among the states within 0.1 eV of the edge.", "A density-of-states mass gives the effective density of states at 300 K, and can lie under the conductivity mass where a band isn't parabolic.", "Values are capped at 50 mₑ. A heavier mass is only rough, and the interpolation's noise can make it far too light.", "Coordinates of k are in the reciprocal axes of the conventional cell.", "The remaining notes are on the crystal's structure and ground state.", "In a crystal of molecules, the gap in r²SCAN+rVV10 was typically 35 to 45% narrower than by G₀W₀ in our tests."], "values": {"electron_mass_mₑ": 11, "electron_masses_by_direction_mₑ": {"at 2° from a": 4.6, "at 4° from the normal to the ac plane": 19, "normal to the ab plane": "over 50"}, "electron_density_of_states_mass_mₑ": 7.1, "effective_density_of_conduction_states_at_300_K_per_cm3": 4.7e+20, "conduction_bottom_at": "zone-boundary point k = (−0.5, 0.5, 0.5)", "distance_to_the_next_conduction_band_eV": 0.84, "hole_mass_mₑ": 9.4, "hole_masses_by_direction_mₑ": {"along a": 3.6, "at 4° from the normal to the ac plane": 24, "normal to the ab plane": "over 50"}, "hole_density_of_states_mass_mₑ": 6.8, "effective_density_of_valence_states_at_300_K_per_cm3": 4.4e+20, "valence_top_at": "Γ", "distance_to_the_next_valence_band_eV": 0.07}, "structure": {"cell": {"a": 6.049, "b": 7.126, "c": 14.975, "alpha": 90.55, "beta": 97.9, "gamma": 113.68}, "sites": [["C", "1a", 0, 0, 0], ["C", "1a", 0.0027, 0.0128, 0.896], ["C", "1a", -0.0022, 0.2123, 0.8566], ["C", "1a", 0.0128, 0.2214, 0.4688], ["C", "1a", 0.035, 0.8051, 0.0276], ["C", "1a", 0.0457, 0.2116, 0.7587], ["C", "1a", 0.092, 0.8009, 0.1304], ["C", "1a", 0.1392, 0.2275, 0.2087], ["C", "1a", 0.1427, 0.9348, 0.6941], ["C", "1a", 0.1799, 0.383, 0.7223], ["C", "1a", 0.2071, 0.3878, 0.0149], ["C", "1a", 0.2022, 0.3983, 0.913], ["C", "1a", 0.2081, 0.3813, 0.6248], ["C", "1a", 0.2273, 0.1906, 0.0452], ["C", "1a", 0.3101, 0.1947, 0.149], ["C", "1a", 0.3191, 0.987, 0.1663], ["C", "1a", 0.3758, 0.8503, 0.4456], ["C", "1a", 0.5656, 0.3649, 0.1765], ["C", "1a", 0.6382, 0.8776, 0.4411], ["C", "1a", 0.629, 0.7038, 0.3778], ["C", "1a", 0.737, 0.8461, 0.7423], ["C", "1a", 0.7568, 0.9843, 0.0266], ["C", "1a", 0.7529, 0.2332, 0.8568], ["C", "1a", 0.7684, 0.8633, 0.5349], ["C", "1a", 0.7821, 0.089, 0.4046], ["C", "1a", 0.8163, 0.8163, 0.8408], ["C", "1a", 0.8083, 0.3791, 0.5606], ["C", "1a", 0.823, 0.0426, 0.6036], ["C", "1a", 0.9387, 0.0104, 0.6995], ["C", "1a", 0.9635, 0.2536, 0.5644], ["H", "1a", 0.0447, 0.3979, 0.0349], ["H", "1a", 0.0713, 0.785, 0.6566], ["H", "1a", 0.1005, 0.3716, 0.4418], ["H", "1a", 0.1225, 0.6644, 0.1484], ["H", "1a", 0.1456, 0.1518, 0.4725], ["H", "1a", 0.1353, 0.3781, 0.1992], ["H", "1a", 0.1851, 0.0226, 0.8881], ["H", "1a", 0.186, 0.7968, 0.9971], ["H", "1a", 0.1856, 0.5399, 0.8925], ["H", "1a", 0.2222, 0.9177, 0.7618], ["H", "1a", 0.2106, 0.2276, 0.2799], ["H", "1a", 0.2643, 0.5295, 0.7616], ["H", "1a", 0.2907, 0.0418, 0.662], ["H", "1a", 0.2786, 0.5383, 0.6032], ["H", "1a", 0.3435, 0.3212, 0.6134], ["H", "1a", 0.3626, 0.5227, 0.0484], ["H", "1a", 0.269, 0.7, 0.4686], ["H", "1a", 0.2856, 0.8623, 0.3787], ["H", "1a", 0.3798, 0.182, 0.0152], ["H", "1a", 0.3782, 0.4085, 0.8973], ["H", "1a", 0.3698, 0.9672, 0.4918], ["H", "1a", 0.5596, 0.5158, 0.1744], ["H", "1a", 0.5332, 0.5535, 0.4034], ["H", "1a", 0.5352, 0.7071, 0.3105], ["H", "1a", 0.6405, 0.3496, 0.2452], ["H", "1a", 0.5805, 0.8875, 0.737], ["H", "1a", 0.6053, 0.9038, 0.9723], ["H", "1a", 0.5941, 0.0888, 0.8383], ["H", "1a", 0.6917, 0.358, 0.1321], ["H", "1a", 0.6523, 0.7475, 0.8727], ["H", "1a", 0.6265, 0.296, 0.5218], ["H", "1a", 0.6468, 0.0412, 0.6145], ["H", "1a", 0.6643, 0.1722, 0.3922], ["H", "1a", 0.6728, 0.6991, 0.7028], ["H", "1a", 0.6585, 0.7177, 0.561], ["H", "1a", 0.7406, 0.2901, 0.923], ["H", "1a", 0.7541, 0.133, 0.0415], ["H", "1a", 0.7145, 0.8989, 0.0863], ["H", "1a", 0.7382, 0.3426, 0.8082], ["H", "1a", 0.7852, 0.4162, 0.6288], ["H", "1a", 0.8279, 0.0654, 0.3388], ["H", "1a", 0.8136, 0.7194, 0.3713], ["H", "1a", 0.8952, 0.7023, 0.8428], ["H", "1a", 0.8715, 0.6675, 0.0013], ["H", "1a", 0.8955, 0.5227, 0.529], ["H", "1a", 0.9398, 0.8538, 0.5253], ["H", "1a", 0.9394, 0.7998, 0.1623], ["H", "1a", 0.9518, 0.1129, 0.1954], ["O", "1a", 0.5022, 0.9708, 0.2032]], "relaxed_in": "r²SCAN+rVV10", "starting_structure": "a measured one from the Crystallography Open Database"}, "ground_state": {"method": "r²SCAN+rVV10", "program": "dft", "energy_above_hull_meV_per_atom": 82, "magnetic_order": "none"}, "notes_on_the_results": {"notes": ["Electrons, whose edge lies at the zone-boundary point k = (−0.5, 0.5, 0.5): 4.59 mₑ at 2° from a, 19.2 at 4° from the normal to the ac plane and 5400 normal to the ab plane, with a harmonic mean of 11.1. Their density-of-states mass, with all bands and valleys, is 7.06 mₑ. At the edge's own wavevector, the next band lies 1.02 eV higher. Among the states within 0.1 eV of the edge, that vertical distance falls to about 0.84 eV.", "Holes, whose edge lies at Γ: 3.61 mₑ along a, 24.4 at 4° from the normal to the ac plane and 2600 normal to the ab plane, with a harmonic mean of 9.41. Their density-of-states mass, with all bands and valleys, is 6.76 mₑ. At the edge's own wavevector, the next band lies 0.25 eV lower. Among the states within 0.1 eV of the edge, that vertical distance falls to about 0.07 eV.", "The remaining notes are on the crystal's structure and ground state.", "Its volume ends 7% smaller than in the measured structure from which it began. The calculation leaves out thermal and zero-point expansion."], "on_the_method": {"known_error": "We have no test on crystals of molecules or on bands as narrow as its electrons' and holes', whose masses depend strongly on the functional, and whose real carriers often hop as small polarons."}}, "run_times": {"this_property": ["r²SCAN+rVV10 single point with band energies, 4 runs (79 atoms, 24 k-points): from 28 s (bands at 58 k-points) to 1.8 min (bands at 320 k-points) on 16 vCPUs (AMD EPYC), summing to 4.7 min.", "BoltzTraP2, band interpolation and Boltzmann transport (79 atoms, 3 bands, 225 irreducible k-points): 4 s on 4 vCPUs (AMD EPYC).", "Together these used 76 vCPU-minutes."]}}